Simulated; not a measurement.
{"formula": "LaPdCd2", "space_group": "Cmcm", "property": "plasma frequency and Fermi velocity", "method": {"name": "r²SCAN", "program": "The DFT code and BoltzTraP2 26.3.1", "known_error": "In our tests on 28 metals, its plasma frequencies missed the measured ones by 13% in the median and were mostly too high, most of all in the magnets Fe and FeSn, at 1.7 and 2.6 times the measured."}, "notes": ["BoltzTraP2 interpolated the bands from 535 irreducible k-points. The sums over the Fermi surface are at 300 K, without spin–orbit coupling. The plasma frequency is Drude's, unscreened. All electrons are taken to have one mean free path λ, which isn't calculated. Correlations that make electrons heavier are left out."], "structure": {"cell": {"a": 4.345, "b": 10.132, "c": 8.444}, "sites": [["La", "4c", 0, 0.0635, 0.25], ["Pd", "4c", 0, 0.7807, 0.25], ["Cd", "8f", 0, 0.3537, 0.0492]], "relaxed_in": "r²SCAN", "starting_structure": "a calculated one from the Materials Project"}, "values": {"plasma_frequency_eV": 3.4, "rms_fermi_velocity_1e5_m_per_s": 5.0, "resistivity_times_mean_free_path_1e-16_ohm_m2": 22.9, "lowest_plasma_frequency_eV": 2.41, "highest_plasma_frequency_eV": 4.38, "resistivity_times_mean_free_path_along_best_axis_1e-16_ohm_m2": 14.2, "resistivity_times_mean_free_path_along_worst_axis_1e-16_ohm_m2": 41.3}, "ground_state": {"method": "r²SCAN", "program": "dft", "energy_above_hull_meV_per_atom": 0, "magnetic_order": "none"}, "notes_on_the_results": {"notes": ["The plasma frequency is 4.38 eV along a, 3.13 along c and 2.41 along b, with a root mean square of 3.40. On their own k-mesh, these sums have 0.41 states per eV and atom at the Fermi level.", "The resistivity times λ is 14.2 × 10⁻¹⁶ Ω m² along a, 27.5 along c and 41.3 along b, with a harmonic mean of 22.9."]}, "run_times": {"this_property": ["r²SCAN single point with band energies (8 atoms, 240 k-points, bands at 88 k-points): 29 s on 4 vCPUs (AMD EPYC).", "r²SCAN single point with band energies, 4 runs (8 atoms, 240 k-points): from 13 s (bands at 200 k-points) to 22 s (bands at 535 k-points) on 16 vCPUs (AMD EPYC), summing to 73 s.", "BoltzTraP2, band interpolation and Boltzmann transport, 3 runs (8 atoms, 5 bands): from 4 s (88 irreducible k-points) to 6 s (535 irreducible k-points) on 4 vCPUs (AMD EPYC), summing to 15 s.", "Together these used 22 vCPU-minutes."]}}